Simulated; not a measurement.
{"formula": "K2ICl", "space_group": "R-3m", "property": "effective masses", "method": {"name": "r²SCAN+rVV10 without spin–orbit coupling or phonons, as the bare bands' conductivity masses, averaged over each edge's carriers at 300 K", "program": "The DFT code and BoltzTraP2 26.3.1", "known_error": "In our tests against HSE06 with spin–orbit coupling, r²SCAN's mean masses were 8% off for the electrons of 12 semiconductors and 13% off for the holes of nine, which were mostly too light."}, "notes": ["A carrier's mass is the harmonic mean over directions.", "The distance to the next band is the least at one k-point, among the states within 0.1 eV of the edge.", "Spin–orbit coupling on its heavy atoms can change the masses markedly.", "Spin–orbit coupling splits a degenerate valence top, and can make the holes' density-of-states mass lighter.", "Values are capped at 50 mₑ. A heavier mass is only rough, and the interpolation's noise can make it far too light.", "The remaining notes are on the crystal's structure and ground state.", "The gap of a halide in r²SCAN+rVV10 is typically 25 to 35% too narrow, by our tests.", "With spin–orbit coupling a gap in r²SCAN+rVV10 is usually too narrow, so it needn't be nearer the real one than the gap without."], "values": {"electron_mass_mₑ": 0.41, "electron_masses_by_direction_mₑ": {"in the ab plane": 0.43, "along c": 0.37}, "electron_density_of_states_mass_mₑ": 0.4, "effective_density_of_conduction_states_at_300_K_per_cm3": 6.4e+18, "conduction_bottom_at": "Γ", "distance_to_the_next_conduction_band_eV": 1.79, "hole_mass_mₑ": 2.6, "hole_masses_by_direction_mₑ": {"in the ab plane": 1.8, "along c": "over 50"}, "hole_density_of_states_mass_mₑ": 5.4, "effective_density_of_valence_states_at_300_K_per_cm3": 3.1e+20, "valence_top_at": "Γ", "distance_to_the_next_valence_band_eV": 0.0}, "structure": {"cell": {"a": 4.67, "c": 23.009}, "sites": [["K", "6c", 0, 0, 0.2398], ["I", "3a", 0, 0, 0], ["Cl", "3b", 0, 0, 0.5]], "relaxed_in": "r²SCAN+rVV10", "starting_structure": "a calculated one from the Alexandria database"}, "ground_state": {"method": "r²SCAN+rVV10", "program": "dft", "energy_above_hull_meV_per_atom": 18, "magnetic_order": "none"}, "notes_on_the_results": {"notes": ["Holes, whose edge lies at Γ: 1.77 mₑ in the ab plane and 53 along c, with a harmonic mean of 2.61. Their density-of-states mass, with all bands and valleys, is 5.38 mₑ. Two bands meet at the edge, to within 5 meV."]}, "run_times": {"this_property": ["r²SCAN+rVV10 single point with band energies, 4 runs (4 atoms, 64 k-points): from 5 s (bands at 18 k-points) to 15 s (bands at 206 k-points) on 4 vCPUs (Intel Xeon), summing to 43 s.", "r²SCAN+rVV10 single point with band energies, 2 runs (4 atoms, 64 k-points, bands at 320 k-points): 7 to 11 s each on 16 vCPUs (Intel Xeon).", "BoltzTraP2, band interpolation and Boltzmann transport (4 atoms, 3 bands, 383 irreducible k-points): 29 s on 4 vCPUs (Intel Xeon).", "Together these used 9.6 vCPU-minutes."]}}